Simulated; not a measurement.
{"material": "amorphous B₄₄Ge₃₆Si₂₀ oxide", "nominal_atomic_percent": {"B": 15.83, "Ge": 12.95, "O": 64.03, "Si": 7.19}, "how_its_cells_were_made": "The learned potential PET-MAD-S 1.6 cooled 6 melts of about 100 atoms (starting temperature 3400 to 4000 K) at 94 to 110 K/ps, with its pressure corrected to DFT's, to 45% of their starting temperature, and then to 300 K in a few ps. VASP, in r²SCAN+rVV10 without spin, then relaxed each glass's atoms and volume at 0 K. Springs kept the hot anions from pairing. So fast a quench leaves more disorder than a real glass has, and the composition may really crystallise or unmix.", "cell": "Number 1 of 6. One cell's values scatter about the glass's.", "atoms_in_the_cell": {"B": 16, "Ge": 13, "O": 64, "Si": 7}, "structure": {"method": "A learned potential's quench, last relaxed in r²SCAN+rVV10 by our DFT code.", "cubic_cell_side_angstrom": 11.337, "positions_angstrom": {"B": [[8.62, 5.89, 9.68], [7.25, 1.91, 2.19], [1.85, 5.33, 5.05], [10.78, 5.59, 4.95], [5.39, 2.66, 6.91], [6.87, 1.52, 8.63], [9.05, 6.48, 0.69], [8.53, 11.14, 7.82], [5.3, 0.15, 9.9], [6.19, 7.67, 6.59], [8.39, 3.44, 9.08], [6.85, 9.84, 5.33], [10.05, 9.33, 7.25], [9.63, 10.06, 0.09], [4.99, 7.13, 2.64], [1.33, 8.58, 1.96]], "Ge": [[2.12, 4.65, 0.41], [0.44, 9.72, 11.04], [11.32, 6.29, 2.23], [10.23, 2.13, 7.41], [4.96, 6.1, 0.3], [9.15, 8.81, 4.71], [5.73, 0.03, 3.44], [4.43, 7.09, 8.91], [3.44, 4.57, 3.06], [1.02, 3.7, 8.82], [0.54, 10.13, 3.92], [9.9, 5.29, 7.51], [3.87, 2.01, 4.61]], "O": [[1.23, 0.46, 6.64], [10.17, 9.27, 10.41], [3.5, 8.35, 9.65], [3.25, 5.92, 11.3], [0.66, 5.73, 5.58], [3.01, 3.72, 1.58], [4.13, 10.96, 9.39], [5.94, 10.76, 10.87], [7.66, 3.2, 2.11], [11.31, 2.29, 8.77], [5.25, 7.48, 1.34], [8.34, 4.55, 9.88], [7.34, 1.14, 1.07], [9.97, 8.42, 6.21], [6.18, 10.36, 2.09], [0.04, 5.14, 8.44], [2.59, 9.75, 7.65], [10.53, 5.59, 3.62], [11.09, 2.5, 5.93], [5.8, 4.78, 1.09], [10.69, 10.73, 0.73], [1.24, 8.44, 0.6], [2.26, 3.57, 7.62], [3.39, 5.82, 8.33], [4.48, 3.51, 3.93], [4.76, 1.74, 6.07], [8.33, 7.41, 4.11], [2.16, 2.24, 4.86], [4.1, 0.69, 3.48], [4.03, 6.19, 2.89], [5.35, 7.79, 7.64], [9.15, 3.61, 7.8], [8.32, 5.59, 1.4], [9.44, 0.66, 7.17], [0.58, 5.15, 1.05], [5.6, 6.44, 10.05], [1.73, 3.66, 10.39], [1.15, 7.48, 2.76], [1.86, 4.92, 3.75], [6.56, 2.36, 7.48], [3.0, 5.3, 5.78], [7.36, 0.18, 8.29], [5.74, 7.66, 3.65], [8.32, 10.1, 0.44], [1.69, 10.35, 10.03], [5.72, 10.47, 4.94], [6.86, 5.3, 3.52], [10.09, 7.12, 1.29], [10.38, 9.29, 3.58], [5.71, 1.36, 9.46], [1.32, 9.51, 5.35], [7.98, 2.24, 9.36], [9.7, 5.43, 5.8], [8.85, 6.35, 8.39], [1.54, 9.81, 2.53], [6.44, 6.51, 5.89], [11.29, 9.72, 7.66], [8.77, 6.74, 10.71], [0.27, 0.5, 4.18], [8.07, 10.2, 4.79], [4.82, 3.91, 7.1], [6.77, 1.45, 3.39], [6.84, 8.79, 6.18], [8.91, 9.82, 7.79]], "Si": [[6.96, 10.92, 0.76], [3.02, 9.84, 9.22], [3.4, 4.65, 7.21], [6.89, 6.7, 4.32], [0.87, 1.42, 5.38], [7.15, 4.71, 2.03], [1.28, 10.17, 6.83]]}}, "density": {"method": "The volume that VASP's r²SCAN+rVV10 gave after the learned potential's quench.", "known_error": "It was 4% from the measured density (root mean square) in 45 oxide glasses and dense films.", "g_per_cm3": 2.66}, "thermal_conductivity": {"method": "Calculated by the harmonic theory of Allen and Feldman, in r²SCAN+rVV10 without spin, by our plane-wave PAW DFT code. That relaxed the cell's atoms again at its volume, to 0.003 eV/Å, and found its force constants by perturbation theory, at 500 eV and Γ. They were interpolated to 4×4×4 wavevectors, with the long-ranged forces of the Born charges. A mode's diffusivity sums its couplings to the others by the heat flux, and we gave that sum's delta function a Gaussian's standard deviation of 1.6 meV, which is four spacings of the lower half of the modes. The modes have Bose–Einstein statistics, and the structure is frozen at every temperature. Anharmonicity, the long free paths of sound waves, any electrons' heat and a film's interfaces are left out.", "known_error": "It usually reads low, and it failed its check on films. For about 55 bulk oxide glasses at room temperature, it gave a median 0.8 of the measured value, and 0.65 to 1.1 for eight in ten. About a quarter of those were measured as diffusivities, which we multiplied by our own heat capacities. For 19 oxide and nitride films the median was 0.8 too, but that range was 0.5 to 1.6, and it predicted the changes between one laboratory's films no better than assuming none. In–Zn and In–Ga–Zn oxides read 0.45 to 0.75, and no oxide of Hf or Zr could be checked. Other temperatures are nearly unchecked, and the cold values can be much lower still, as Si₃N₄'s was at 100 K.", "at_300_k_w_per_m_k": 0.503, "along_x_y_and_z_at_300_k_w_per_m_k": [0.556, 0.405, 0.548], "by_temperature_w_per_m_k": {"100 K": 0.307, "150 K": 0.386, "200 K": 0.437, "250 K": 0.474, "300 K": 0.503, "400 K": 0.545, "500 K": 0.573, "600 K": 0.593}}, "dielectric_response": {"method": "Perturbation theory in r²SCAN+rVV10 by our DFT code, on a shifted 2×2×2 mesh, with the ions' part from the harmonic modes at Γ. One soft mode can dominate that part in a cell.", "known_error": "These weren't themselves checked against measurements. In 356 oxide cells both constants were a median 2% above those of a method in VASP, whose static constant erred by about 25% against measured oxides. That one was 1.6 to 1.8 times too high for five of nine films with much La or Zr, and only 0.4 to 0.6 of the four highest measured constants, those of Nb₂O₅, SrTa₂O₆, LaLuO₃ and a bismuth borate.", "electronic_dielectric_constant": 2.3, "static_dielectric_constant": 4.29, "mean_born_charges_e": {"B": 2.24, "Ge": 3.15, "O": -1.56, "Si": 3.3}}, "run_times": ["r²SCAN+rVV10 relaxation, perturbation theory with a field and Allen–Feldman sums in our DFT code (100 atoms): 491 s on 16 vCPUs (AMD EPYC)."]}